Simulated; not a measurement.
{"formula": "La2MgN2I2", "space_group": "I4/mmm", "property": "electric field gradients and quadrupole couplings", "method": {"name": "r²SCAN+rVV10", "program": "dft", "known_error": "In our tests on 74 crystals, 83 quadrupole couplings of various elements lay typically 10% from the measured ones, and within 25% four times in five, though small ones can be far off."}, "notes": ["The gradients are for atoms at rest. Vzz is the tensor's principal value of largest size. A coupling is the size of eQVzz/h, for the isotope's tabulated quadrupole moment Q (Stone, IAEA, INDC(NDS)-0833, 2021).", "Spin–orbit coupling is left out, which can move the gradients at and beside I. In our tests it moved some heavy elements' by next to nothing, and Bi's in Bi₂Se₃ by over half."], "caution": "The crystal's structure or ground state is in some doubt; see the notes after the results.", "values": {"sites": {"La": {"Vzz_1e21_V_per_m2": 8.33, "asymmetry": 0.0, "isotope": "139La", "quadrupole_coupling_size_MHz": 41.5, "highest_NQR_line_MHz": 8.89}, "Mg": {"Vzz_1e21_V_per_m2": 5.86, "asymmetry": 0.0, "isotope": "25Mg", "quadrupole_coupling_size_MHz": 28.2, "highest_NQR_line_MHz": 8.45}, "N": {"Vzz_1e21_V_per_m2": -2.35, "asymmetry": 0.29, "isotope": "14N", "quadrupole_coupling_size_MHz": 1.16, "highest_NQR_line_MHz": 0.956}, "I": {"Vzz_1e21_V_per_m2": 2.92, "asymmetry": 0.0, "Vzz_axis": "along c (towards a neighbouring Mg)", "isotope": "127I", "quadrupole_coupling_size_MHz": 48.5, "highest_NQR_line_MHz": 14.6}}}, "structure": {"cell": {"a": 4.175, "c": 19.304}, "sites": [["La", "4e", 0, 0, 0.4209], ["Mg", "2a", 0, 0, 0], ["N", "4c", 0, 0.5, 0], ["I", "4e", 0, 0, 0.1721]], "relaxed_in": "r²SCAN+rVV10", "starting_structure": "a calculated one from the Alexandria database"}, "ground_state": {"method": "r²SCAN+rVV10", "program": "dft", "energy_above_hull_meV_per_atom": 8, "magnetic_order": "none"}, "notes_on_the_results": {"notes": ["By Löwdin's projections, I's p orbital along the axis of Vzz holds 1.79 electrons, and the two across it 1.78 each on average. These counts move charge from anions to cations, so they compare only between sites with like neighbours, and to about 0.03 electron. In our tests an imbalance of under 0.2 electron followed the gradient poorly.", "The remaining notes are on the crystal's structure and ground state.", "At its size, the gap in r²SCAN+rVV10 is typically 20 to 40% too narrow, by our tests, and can be under half the real one."]}, "run_times": {"this_property": ["r²SCAN+rVV10 single point with electric field gradients (7 atoms, 243 k-points): 16 s on 4 vCPUs (Intel Xeon).", "r²SCAN+rVV10 single point (7 atoms, 243 k-points): 19 s on 4 vCPUs (Intel Xeon).", "Together these used 2.3 vCPU-minutes."]}}